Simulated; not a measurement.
{"property": "adsorption energy", "adsorbate": "NEt3", "adsorbate_name": "triethylamine", "adsorbate_formula": "C6H15N", "surface": "dried amorphous SiO₂, with strained, exposed Si and 1.4 free OH per nm²", "series": ["Adsorption of NEt3 on amorphous SiO₂, changing how the surface is ended"], "definition": "The energy of the slab with one adsorbate, less those of the relaxed clean slab and the free adsorbate, so that a negative one means binding. It has no zero-point, thermal or spin–orbit term.", "method": "Plane-wave PAW DFT, with a dipole correction and Gaussian smearing of 0.01 eV, extrapolated to none. r²SCAN+rVV10 relaxed the slabs at a cutoff of 570 eV with the Γ point. rev-vdW-DF2, RPBE-D3, HSE06-D3 and ωB97M-V are self-consistent single points on those structures, at 510 eV (570 for ωB97M-V). D3 is the dftd3 library's, with zero damping for RPBE and Becke–Johnson damping for HSE06. The free adsorbate is in a box, at Γ, relaxed from a conformer that the learned potential OrbMol chose. The DFT code's cutoffs are the middle of a smooth edge, and its single points have its search for lower electronic states. The slab's runs have no spin, and that with the adsorbate was tested for a magnetic state.", "slab": "The slab was cut from a glass that the learned potential PET-MAD-S 1.6 quenched from the melt, and that r²SCAN+rVV10 relaxed to zero stress. Its lower part is held, and the cut bonds there are capped with H or OH. That potential chose which silanols to condense, and annealed the top, and r²SCAN+rVV10 then chose among several forms. Its cell has 58 O, 29 Si and 8 H, and one adsorbate on one side, which is 0.69 per nm².", "search": "The learned potential PET-MAD with D3 and another learned potential proposed poses from 240 starts and 48 further moves. DFT took a few steps in 10 trials, and went on to relax 5. The search was for the whole molecule, and didn't look for its reactions, whose products may lie much lower. Starts were put in contact, so a barrier may lie between the gas and a structure here.", "known_errors": "Against 14 measured energies of small molecules on hydroxylated silica, r²SCAN+rVV10 failed our check. It missed them by 0.51 eV on average (95% of their mean), mostly binding too strongly, and changes between like cases by 0.30 eV (326%). The other methods' errors in the energies were 83% in rev-vdW-DF2, 78% in RPBE-D3, 101% in HSE06-D3 and 93% in ωB97M-V. All but one of those cases set a powder against the best site of a small patch of glass, which has deep hollows and strained Si. They leave out additions across a Si–O bond, by a rule made after the first results. On quartz, the one crystal, r²SCAN+rVV10's error was 5%. In 76 adsorptions of molecules on silicon and, less often, its oxide and nitride, mostly weak ones, the mean differences from our values corrected to CCSD(T) were 8% (0.05 eV) for r²SCAN+rVV10, 10% for rev-vdW-DF2, 12% for ωB97M-V, 15% for RPBE-D3 and 17% for HSE06-D3. In 70 random cases, two searches that were at least as thorough as this one differed by over 0.05 eV in five (by up to 1.2 eV, or about 50%), and in a sixth only one of them found a minimum with the molecule whole. So a lower structure is missed in a few per cent or more. In 25 cases, 1.3 to 2 times the area moved the energy by 0.02 eV on average (1%), and 0.19 at most. In 27 cases on nine crystalline faces, a slab half as thick again moved it by 0.01 eV on average (1%) and 0.08 at most, but on rutile TiO₂(110) the thickness moved it by up to 0.3 eV (12%). ", "notes": ["This is one patch of 1.5 nm² of one glass, whose sites differ from each other and from other patches'. It has strained small rings, and hollows about 5 Å deep. Its two silanols are a vicinal pair, with no hydrogen bond. One top Si is strongly flattened, and may be unusually reactive.", "The energies here count from a higher, metastable form."], "in_r²SCAN+rVV10": {"geometry": {"about": "A bond here is a distance within 0.4 Å of the sum of two covalent radii, or 0.3 Å with H.", "binding": "Its N is bonded to 1 Si of the surface.", "bonds_to_the_surface": {"adsorbate N (which had bonds to 3 C) to surface Si (which had bonds to 4 O)": {"ang": [1.96], "bond_index_ICOBI": [0.53]}}, "height_of_its_lowest_C_over_the_outermost_O_ang": -0.02, "its_most_changed_bonds_free_and_adsorbed_ang": {"C–N": [[1.462, 1.533], [1.461, 1.517], [1.461, 1.516]], "C–H": [[1.106, 1.091], [1.107, 1.093], [1.106, 1.095], [1.091, 1.083]]}, "angles_free_and_adsorbed_deg": {"at its bonded N": [[111.1, 111.1, 111.1], [106.0, 107.9, 108.2]]}, "largest_move_in_the_slab_but_for_H_ang": {"O": 0.43}, "shortest_distance_to_its_periodic_images_ang": 6.14}, "parts_of_the_energy_eV": {"straining_the_slab": 1.32, "straining_the_adsorbate": 0.46, "between_its_periodic_images_without_the_slab": 0.0, "joining_the_two_in_those_shapes": -3.61}, "rVV10's_term_within_the_whole_eV": -0.52, "bader_charges_e": {"net_on_the_adsorbate's_atoms": 0.08, "at_its_closest_bonds_before_and_after": {"adsorbate N (which had bonds to 3 C)": [-1.02, -1.19], "surface Si (which had bonds to 4 O)": [3.31, 3.31]}}, "dipole_of_the_free_adsorbate_debye": 0.47, "shift_of_the_vacuum_level_on_adsorption_eV": -1.14, "other_relaxed_structures": [{"binding": "No atom of it is within bonding distance of the surface. It accepts 1 hydrogen bond.", "energy_from_the_same_zero_eV": -1.09}], "structure": {"about": "In Å, from the slab's nearest atom, with z along the outward normal.", "cell_ang": [[12.048, 0.0, 0.0], [-0.184, 12.041, 0.0], [0.0, 0.0, 31.0]], "adsorbate": ["C -0.42 1.61 3.37", "C -0.37 0.18 2.86", "N 0.70 -0.19 1.82", "C 1.89 0.73 2.02", "C 3.14 0.38 1.25", "C 1.14 -1.60 2.16", "C 0.05 -2.66 2.11", "H 0.43 1.85 4.01", "H -1.32 1.69 3.98", "H -0.48 2.35 2.58", "H -0.19 -0.48 3.71", "H -1.33 -0.11 2.43", "H 2.10 0.73 3.09", "H 1.55 1.73 1.74", "H 3.88 1.16 1.45", "H 2.97 0.36 0.18", "H 3.59 -0.57 1.56", "H 1.57 -1.54 3.16", "H 1.93 -1.87 1.47", "H 0.51 -3.61 2.38", "H -0.36 -2.76 1.11", "H -0.76 -2.47 2.81"], "nearest_atoms_of_the_slab": ["Si 0.00 0.00 0.00", "O 0.93 -1.36 -0.54", "O -0.75 1.48 0.46", "O 1.00 0.98 -0.98", "O 3.13 -0.67 -1.99", "O -1.54 -0.83 0.09", "O -1.82 3.78 0.77", "O 3.05 -3.03 -0.94", "Si -2.09 2.27 0.14", "Si 2.10 -1.85 -1.55", "O 2.86 -4.75 0.93", "Si 4.66 -0.21 -2.26", "O -3.28 1.10 0.44", "O 4.72 1.42 -2.16", "O 5.26 -2.99 0.45", "Si -3.14 -0.45 -0.12", "O 2.62 4.70 1.45", "O 5.63 -0.90 -1.15", "O -1.84 -5.64 1.10", "O 0.54 -6.46 0.68", "Si 4.00 -3.98 -0.04", "Si 1.05 1.71 -2.39", "Si 2.13 -6.20 0.50", "O 2.39 2.60 -2.56", "O -1.18 -2.15 -2.35", "H -2.76 -5.50 0.85", "H 3.52 4.87 1.74", "Si 6.41 -2.10 -0.39"]}}, "orbital_levels_from_the_vacuum_eV": {"about": "A thin slab's edges differ from a thick crystal's, and may be those of either face. An empty level within 1.2 eV of the vacuum is left out.", "r²SCAN+rVV10": {"clean_slab_over_the_whole_zone": {"highest_filled": -8.0, "lowest_empty": -2.19}, "free_adsorbate": {"highest_filled": -5.05}, "with_the_adsorbate_on_the_mesh": {"highest_filled": -6.38, "shares_of_those_on_the_adsorbate": [0.01]}}, "HSE06": {"clean_slab_over_the_whole_zone": {"highest_filled": -8.93, "lowest_empty": -2.01}, "free_adsorbate": {"highest_filled": -5.77}, "with_the_adsorbate_on_the_mesh": {"highest_filled": -7.27, "shares_of_those_on_the_adsorbate": [0.02]}}}, "runs_below": "They are those on the slab with its adsorbate, and any that ran out of memory. The references' had like inputs, and are left out with their warnings. The first steps were stopped after six on purpose, which the DFT code can call a failure.", "run_times": ["relaxations with a learned potential, and not DFT (117 atoms): 46 s on one shared H100.", "search for poses with the learned potential PET-MAD-S 1.6.0 and D3 (117 atoms): 1,662 s on 16 vCPUs (AMD EPYC).", "r²SCAN+rVV10 first steps from several poses in the DFT code, 3 runs (117 atoms): 238 to 842 s each on 8 vCPUs (AMD EPYC, Intel Xeon).", "r²SCAN+rVV10 relaxation, 5 runs (117 atoms): 34 to 295 s each on 8 vCPUs (AMD EPYC, Intel Xeon).", "r²SCAN+rVV10 single point, 3 runs (117 atoms): 145 to 373 s each on 8 vCPUs (Intel Xeon).", "rev-vdW-DF2 and RPBE single points (117 atoms): 33 s on 8 vCPUs (AMD EPYC).", "HSE06 single point (117 atoms): 220 s on 8 vCPUs (AMD EPYC).", "run in the DFT code that needed more memory: 271 s on 8 vCPUs (AMD EPYC).", "ωB97M-V single point (117 atoms): 355 s on 16 vCPUs (AMD EPYC)."]}